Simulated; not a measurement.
{"formula": "Fe3Co5", "space_group": "P4/mmm", "property": "plasma frequency and Fermi velocity", "method": {"name": "r²SCAN", "program": "The DFT code and BoltzTraP2 26.3.1", "known_error": "In our tests on 28 metals, its plasma frequencies missed the measured ones by 13% in the median and were mostly too high, most of all in the magnets Fe and FeSn, at 1.7 and 2.6 times the measured."}, "notes": ["BoltzTraP2 interpolated the bands from 539 irreducible k-points. The sums over the Fermi surface are at 300 K, without spin–orbit coupling. The plasma frequency is Drude's, unscreened. All electrons are taken to have one mean free path λ, which isn't calculated. Correlations that make electrons heavier are left out.", "These are the figures of the magnetic order that is given, and can change much with that order.", "The remaining notes are on the crystal's structure and ground state.", "r²SCAN puts the magnetic metals Cr, Fe and Co too low in energy beside many of their compounds, so one that has been made can seem unstable, most of all where that element is among its competing phases.", "r²SCAN can give a metal moments that are too large, or that the real one lacks, and can choose the wrong order."], "values": {"plasma_frequency_eV": 7.13, "rms_fermi_velocity_1e5_m_per_s": 5.45, "resistivity_times_mean_free_path_1e-16_ohm_m2": 7.34, "lowest_plasma_frequency_eV": 7.09, "highest_plasma_frequency_eV": 7.22, "resistivity_times_mean_free_path_along_best_axis_1e-16_ohm_m2": 6.64, "resistivity_times_mean_free_path_along_worst_axis_1e-16_ohm_m2": 7.75, "spin_polarisation_of_current_percent": 66}, "structure": {"cell": {"a": 5.65, "c": 2.832}, "sites": [["Fe", "1a", 0, 0, 0], ["Fe", "2f", 0, 0.5, 0], ["Co", "1c", 0.5, 0.5, 0], ["Co", "4k", 0.2507, 0.2507, 0.5]], "relaxed_in": "r²SCAN", "starting_structure": "a calculated one from the Alexandria database"}, "ground_state": {"method": "r²SCAN", "program": "dft", "energy_above_hull_meV_per_atom": 17, "magnetic_order": "ferromagnetic"}, "notes_on_the_results": {"notes": ["The plasma frequency is 7.09 eV in the ab plane and 7.22 along c, with a root mean square of 7.13.", "The resistivity times λ is 7.75 × 10⁻¹⁶ Ω m² in the ab plane and 6.64 along c, with a harmonic mean of 7.34.", "The mean plasma frequency is 6.50 eV for the majority spin and 2.93 eV for the minority spin, which add in squares. In these sums the two spins have 0.13 and 0.61 states per eV and atom, with root-mean-square velocities of 11.8 and 2.47 × 10⁵ m/s. With one relaxation time, the current's spin polarisation is 66%, in favour of the majority spin."]}, "run_times": {"this_property": ["r²SCAN single point with band energies, 6 runs (8 atoms, 980 k-points, spin-polarised): from 14 s (bands at 90 k-points) to 24 s (bands at 320 k-points) on 16 vCPUs (AMD EPYC), summing to 1.9 min.", "BoltzTraP2, band interpolation and Boltzmann transport, 3 runs (8 atoms, 14 bands): from 30 s (224 irreducible k-points) to 35 s (539 irreducible k-points) on 4 vCPUs (AMD EPYC), summing to 97 s.", "Together these used 37 vCPU-minutes."]}}